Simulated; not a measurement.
{"formula": "C5H5NICl", "space_group": "P-1", "property": "orbital make-up of the electronic states", "method": {"name": "r²SCAN+rVV10, with Löwdin's projections of the states", "program": "our DFT code", "known_error": "In our tests on 61 crystals, our DFT code and VASP agreed within 0.05 eV on a centre and 1 point on a share nine times in ten, but another choice of orbitals often changes a share by 10 to 60% of itself, and typically moves a centre by 0.1 eV, or by 0.3 for an early metal's d and 0.7 for a metal's p."}, "notes": ["Our DFT code projects the states on free atoms' orbitals, made orthogonal by Löwdin's method, and our own script averages over energy, so counts and shares are approximate.", "A shell's centre is the mean energy of the middle 80% of its filled states, over all its element's atoms, and its marks are the means around their 10% and 90% points. Its count includes its share of the bonds, so a formally empty shell has one too.", "Energies are from the valence-band top, and states are counted down to −12 eV. A shell may have gaps between its marks, so its centre is a mean and needn't be a level. Weight in a distant band can pull a mark far out, and the centre too.", "The shares of the highest filled and the lowest empty state are means over any states that are degenerate with them. Those within 0.3 eV can differ, since a flatter band nearby can outweigh that state.", "The rest of the states lies in shells that aren't named, such as most elements' outer s, or in no orbital, as between the atoms.", "These states are calculated without spin–orbit coupling, which would split I 5p.", "The remaining notes are on the crystal's structure and ground state.", "With spin–orbit coupling a gap in r²SCAN+rVV10 is usually too narrow, so it needn't be nearer the real one than the gap without."], "caution": "Some of these results are doubtful; see the notes after them.", "structure": {"cell": {"a": 4.967, "b": 8.098, "c": 9.092, "alpha": 82.97, "beta": 75.41, "gamma": 88.39}, "sites": [["C", "2i", 0.0141, 0.1457, 0.2145], ["C", "2i", 0.0115, 0.4676, 0.285], ["C", "2i", 0.1371, 0.5708, 0.8169], ["C", "2i", 0.1315, 0.7327, 0.8539], ["C", "2i", 0.157, 0.3439, 0.3497], ["H", "2i", 0.0269, 0.0169, 0.1932], ["H", "2i", 0.0161, 0.5935, 0.3127], ["H", "2i", 0.2558, 0.475, 0.8666], ["H", "2i", 0.2619, 0.0944, 0.3596], ["H", "2i", 0.2791, 0.3617, 0.43], ["N", "2i", 0.1512, 0.1889, 0.3132], ["I", "2i", 0.4833, 0.8126, 0.3435], ["Cl", "2i", 0.2948, 0.7817, 0.9891]], "relaxed_in": "r²SCAN+rVV10", "starting_structure": "a measured one from the Crystallography Open Database"}, "values": {"filled_shells": {"C 2p": {"electrons_per_atom": 2.5, "centre_eV": -5.88, "lower_mark_eV": -8.9, "upper_mark_eV": -2.5}, "H 1s": {"electrons_per_atom": 0.6, "centre_eV": -6.88, "lower_mark_eV": -9.9, "upper_mark_eV": -4.9}, "N 2p": {"electrons_per_atom": 2.8, "centre_eV": -7.11, "lower_mark_eV": -10.1, "upper_mark_eV": -3.8}, "I 5p": {"electrons_per_atom": 5.7, "centre_eV": -0.43, "lower_mark_eV": -0.8, "upper_mark_eV": -0.1}, "Cl 3p": {"electrons_per_atom": 5.0, "centre_eV": -4.07, "lower_mark_eV": -7.3, "upper_mark_eV": -2.2}}, "shares_within_0.3_eV_of_the_valence_band_top_percent": {"I 5p": 95, "C 2p": 2, "the rest": 2}, "shares_within_0.3_eV_of_the_conduction_band_bottom_percent": {"C 2p": 71, "N 2p": 23, "I 5p": 1, "Cl 3p": 1, "the rest": 4}, "shares_of_the_highest_filled_state_percent": {"I 5p": 96, "C 2p": 2, "Cl 3p": 1, "the rest": 1}, "shares_of_the_lowest_empty_state_percent": {"C 2p": 70, "N 2p": 23, "I 5p": 2, "Cl 3p": 1, "the rest": 5}}, "ground_state": {"method": "r²SCAN+rVV10", "program": "our DFT code", "energy_above_hull_meV_per_atom": 252, "magnetic_order": "none"}, "notes_on_the_results": {"notes": ["What a shell has below the lowest energy that is counted, as in the 2s bands of N, O and F, is left out, so its count can be short. That limit may run through a band here, so the marks and centres of N 2p may depend on it.", "The remaining notes are on the crystal's structure and ground state.", "Its volume ends 6% smaller than in the measured structure from which it began. The calculation leaves out thermal and zero-point expansion.", "Another structure of this formula, in space group P-1 too, made of separate C₅H₅NCl and I groups whose atoms are bonded differently, lies 8 meV per atom below the crystal.", "In our tests on crystals of molecules, so narrow a gap in r²SCAN+rVV10 was typically 25 to 40% narrower than HSE06's, which may itself be too narrow."]}, "run_times": {"this_property": ["Our DFT code, r²SCAN+rVV10 single point with density of states (26 atoms, 45 k-points, 588-point k-mesh for the density of states): 44 s on 16 vCPUs (AMD EPYC)."]}}